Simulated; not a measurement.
{"formula": "Sr2Ag4InGa3", "space_group": "P-4m2", "property": "Bader charges", "method": {"name": "r²SCAN, with Bader's analysis of the density", "program": "our DFT code", "known_error": "In our tests on over 100 crystals, our DFT code's and VASP's mean charges of an element differed by 0.01 e in the median, and by about 0.3 e at most, in perchlorates, where our DFT code's match a calculation with all the electrons."}, "notes": ["Sites are numbered by element in the order of the structure's list, and are given only where an element's atoms differ by 0.05 e or more.", "A Bader charge is not an oxidation state: in a salt it's usually smaller, and in an alloy it also counts how the atoms share the space.", "Our own script averages the atoms' charges, and gives any maximum of the density on a bond between two like atoms of a non-metal or metalloid to those atoms.", "Electrons between the atoms, as in an electride, count as an atom's unless the density has a maximum there."], "structure": {"cell": {"a": 4.518, "c": 11.101}, "sites": [["Sr", "2g", 0, 0.5, 0.2428], ["Ag", "1a", 0, 0, 0], ["Ag", "1b", 0.5, 0.5, 0], ["Ag", "2g", 0, 0.5, 0.6453], ["In", "1c", 0.5, 0.5, 0.5], ["Ga", "1d", 0, 0, 0.5], ["Ga", "2g", 0, 0.5, 0.8793]], "relaxed_in": "r²SCAN", "starting_structure": "a calculated one from the Alexandria database"}, "values": {"mean_charges_e": {"Sr": 1.42, "Ag": -0.65, "In": 0.06, "Ga": -0.1}, "charges_of_unlike_sites_e": {"Ag1": -0.55, "Ag2": -0.55, "Ag3": -0.74, "Ga1": -0.14, "Ga2": -0.08}, "mean_basin_volumes_Å3": {"Sr": 20.0, "Ag": 24.7, "In": 24.5, "Ga": 21.1}}, "ground_state": {"method": "r²SCAN", "program": "our DFT code", "energy_above_hull_meV_per_atom": 45, "magnetic_order": "none"}, "run_times": {"this_property": ["Our DFT code, r²SCAN single point with Bader charges (10 atoms, 384 k-points): 47 s on 4 vCPUs (AMD EPYC)."]}}